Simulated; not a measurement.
{"formula": "Ba3NF3", "space_group": "P2_1/m", "property": "self-trapping of a carrier as a small polaron", "of": {"carrier": "electron"}, "method": {"name": "r²SCAN supercell at one k-point, searched from several distortions in PBEsol, with the carrier's self-interaction avoided by taking its energy from an orbital of the distorted, neutral cell and its forces from a run with a twentieth of it", "program": "VASP 6.6.1, with our DFT code for the permittivities", "known_error": "In 34 cases in oxides and halides, of which only three were free holes, it agreed with measurement on whether a carrier traps itself."}, "notes": ["A starting distortion around a single atom was calculated for Ba, and for no other element.", "Only a few of the crystal's bonds and sites were distorted, so a trap elsewhere isn't ruled out.", "The remaining notes are on the crystal's structure and ground state.", "The gap in r²SCAN is typically 20 to 30% too narrow, by our tests."], "structure": {"cell": {"a": 7.602, "b": 4.052, "c": 10.602, "beta": 102.14}, "sites": [["Ba", "2e", 0.0831, 0.25, 0.3677], ["Ba", "2e", 0.2247, 0.25, 0.9244], ["Ba", "2e", 0.5933, 0.25, 0.3453], ["N", "2e", 0.1675, 0.25, 0.657], ["F", "2e", 0.0103, 0.25, 0.108], ["F", "2e", 0.5544, 0.25, 0.0977], ["F", "2e", 0.6478, 0.25, 0.6053]], "relaxed_in": "r²SCAN", "starting_structure": "a calculated one from the Alexandria database"}, "values": {"trapping_energy_eV": 0.0}, "ground_state": {"method": "r²SCAN", "program": "our DFT code", "energy_above_hull_meV_per_atom": 41, "magnetic_order": "none"}, "notes_on_the_results": {"notes": ["The supercell has 56 atoms, and its images lie 11.1 Å apart. In that cell, at one mean-value k-point, away from Γ, VASP relaxed four starting distortions with PBEsol, in which none bound the electron, and then the likeliest of them with r²SCAN. In r²SCAN, at that k-point, the undistorted cell's lowest empty orbital is 94% on Ba, counting only what lies within spheres about the atoms, which would miss much of it if it is s-like.", "No self-trapped electron was found. From the likeliest starting structure it spread too far to count as localised in both functionals, even when the forces that it exerts on the atoms were artificially increased. So the trapping energy is given as 0. A large polaron, wider than the cell, isn't ruled out."]}, "run_times": {"this_property": ["Our DFT code, r²SCAN single point (14 atoms, 30 k-points): 10 s on 4 vCPUs (Intel Xeon).", "Our DFT code, r²SCAN DFPT Γ-point phonons, permittivity and Born charges with their ground state (14 atoms, 48 k-points, further k-points of its own for the field's response): 52 s on 16 vCPUs (AMD EPYC).", "pydefect, finite-size charge corrections: 2 s on 4 vCPUs (AMD EPYC)."]}}